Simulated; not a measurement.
{"formula": "V2OF8", "space_group": "P2/c", "property": "effective masses", "method": {"name": "r²SCAN+rVV10 without spin–orbit coupling or phonons, as the bare bands' conductivity masses, averaged over each edge's carriers at 300 K", "program": "The DFT code and BoltzTraP2 26.3.1"}, "notes": ["A carrier's mass is the harmonic mean over directions.", "The distance to the next band is the least at one k-point, among the states within 0.1 eV of the edge.", "A density-of-states mass gives the effective density of states at 300 K, and can lie under the conductivity mass where a band isn't parabolic.", "Values are capped at 50 mₑ. A heavier mass is only rough, and the interpolation's noise can make it far too light.", "Coordinates of k are in the reciprocal axes of the conventional cell.", "The remaining notes are on the crystal's structure and ground state.", "In our tests on thirteen oxides of pentavalent V, the gap in r²SCAN was from 13% narrower than the measured one to 30% wider, and more often wider."], "caution": "Some of these results are doubtful; see the notes after them.", "values": {"electron_mass_mₑ": 13, "electron_masses_by_direction_mₑ": {"along c": 4.7, "normal to the bc plane": "over 50", "along b": "over 50"}, "electron_density_of_states_mass_mₑ": 15, "effective_density_of_conduction_states_at_300_K_per_cm3": 1.5e+21, "conduction_bottom_at": "zone-boundary point k = (0.5, 0.5, 0)", "distance_to_the_next_conduction_band_eV": 0.0, "hole_mass_mₑ": 20, "hole_masses_by_direction_mₑ": {"along b": 12, "at 8° from a": 21, "at 8° from the normal to the ab plane": 49}, "hole_density_of_states_mass_mₑ": 14, "effective_density_of_valence_states_at_300_K_per_cm3": 1.3e+21, "valence_top_at": "zone-boundary point k = (0, 0.5, 0)", "distance_to_the_next_valence_band_eV": 0.0}, "structure": {"cell": {"a": 8.255, "b": 4.907, "c": 14.493, "beta": 105.98}, "sites": [["V", "4g", 0.0393, 0.0681, 0.1565], ["V", "4g", 0.4208, 0.2345, 0.621], ["O", "4g", 0.1965, 0.0718, 0.6287], ["F", "2e", 0, 0.8005, 0.25], ["F", "2f", 0.5, 0.9285, 0.25], ["F", "4g", 0.0202, 0.3793, 0.1004], ["F", "4g", 0.1313, 0.0836, 0.9235], ["F", "4g", 0.1516, 0.2122, 0.2742], ["F", "4g", 0.3266, 0.3611, 0.5103], ["F", "4g", 0.3552, 0.4968, 0.6818], ["F", "4g", 0.3809, 0.3487, 0.8664], ["F", "4g", 0.4511, 0.0915, 0.0831]], "relaxed_in": "r²SCAN+rVV10", "starting_structure": "a calculated one from the Materials Project"}, "ground_state": {"method": "r²SCAN+rVV10", "program": "dft", "energy_above_hull_meV_per_atom": 18, "magnetic_order": "none"}, "notes_on_the_results": {"notes": ["Electrons, whose edge lies at the zone-boundary point k = (0.5, 0.5, 0): 4.68 mₑ along c, 120 normal to the bc plane and 590 along b, with a harmonic mean of 13.4. Their density-of-states mass, with all bands and valleys, is 15.4 mₑ. At the edge's own wavevector, the next band lies 0.13 eV higher. Among the states within 0.1 eV of the edge, that vertical distance falls to zero.", "The remaining notes are on the crystal's structure and ground state.", "The crystal's relaxation moved far from the starting structure."], "on_the_method": {"known_error": "We have no test on bands as narrow as its electrons' and holes', whose masses depend strongly on the functional, and whose real carriers often hop as small polarons."}}, "run_times": {"this_property": ["r²SCAN+rVV10 single point with band energies, 5 runs (44 atoms, 18 k-points): from 17 s (bands at 33 k-points) to 1.7 min (bands at 320 k-points) on 16 vCPUs (AMD EPYC), summing to 5.9 min.", "BoltzTraP2, band interpolation and Boltzmann transport (44 atoms, 18 bands, 398 irreducible k-points): 8 s on 4 vCPUs (AMD EPYC).", "Together these used 94 vCPU-minutes."]}}